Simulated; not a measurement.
{"formula": "Sr3Ag9In2", "space_group": "Immm", "property": "Bader charges", "method": {"name": "r²SCAN, with Bader's analysis of the density", "program": "our DFT code", "known_error": "In our tests on over 100 crystals, our DFT code's and VASP's mean charges of an element differed by 0.01 e in the median, and by about 0.3 e at most, in perchlorates, where our DFT code's match a calculation with all the electrons."}, "notes": ["Sites are numbered by element in the order of the structure's list, and are given only where an element's atoms differ by 0.05 e or more.", "A Bader charge is not an oxidation state: in a salt it's usually smaller, and in an alloy it also counts how the atoms share the space.", "Our own script averages the atoms' charges, and gives any maximum of the density on a bond between two like atoms of a non-metal or metalloid to those atoms.", "Electrons between the atoms, as in an electride, count as an atom's unless the density has a maximum there."], "structure": {"cell": {"a": 4.733, "b": 9.799, "c": 14.147}, "sites": [["Sr", "2a", 0, 0, 0], ["Sr", "4i", 0, 0, 0.2949], ["Ag", "2d", 0.5, 0, 0.5], ["Ag", "8l", 0, 0.2854, 0.1329], ["Ag", "8l", 0, 0.3571, 0.3322], ["In", "4h", 0, 0.196, 0.5]], "relaxed_in": "r²SCAN", "starting_structure": "a calculated one from the Alexandria database"}, "values": {"mean_charges_e": {"Sr": 1.4, "Ag": -0.49, "In": 0.08}, "charges_of_unlike_sites_e": {"Ag1": -0.37, "Ag2": -0.45, "Ag3": -0.55}, "mean_basin_volumes_Å3": {"Sr": 19.8, "Ag": 24.4, "In": 24.3}}, "ground_state": {"method": "r²SCAN", "program": "our DFT code", "energy_above_hull_meV_per_atom": 46, "magnetic_order": "none"}, "run_times": {"this_property": ["Our DFT code, r²SCAN single point with Bader charges (14 atoms, 288 k-points): 23 s on 16 vCPUs (Intel Xeon)."]}}